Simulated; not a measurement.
{"formula": "PtS2", "space_group": "P-3m1", "property": "point defect", "of": {"defect": "Mn on Pt's site"}, "method": {"name": "r²SCAN+rVV10 supercell at one k-point, searched from several starting structures in PBEsol, corrected for its size, and set against HSE06's band edges", "program": "VASP 6.6.1, with our DFT code for the band edges and the permittivity, and pydefect 0.10.1 for the correction", "known_error": "Twenty-nine levels of Ti to Cu, nearly all in tetrahedral semiconductors, were 0.2 eV from measured ones on average, but both in gaps of over 3.5 eV were 0.8 too high; formation energies were 0.5 eV off for Schottky and Frenkel pairs, nearly all in halides, and a like calculation of neutral oxygen vacancies was 0.8 eV off."}, "notes": ["Charges from +3 to −3 were calculated, in a supercell of 54 atoms whose images lie 10.7 Å apart. There, at one mean-value k-point, away from Γ, VASP relaxed 38 defect structures with PBEsol, and then, with r²SCAN+rVV10, the best at each charge that the defect held. A relaxation stops, often at its first step in the second functional, once it is predicted to gain under 4 meV more in the first or 8 meV in the second, and that gain is counted. One that runs out of steps may have up to 50 meV left. The size correction (after Kumagai and Oba) uses a static permittivity of 9.8 to 19.3 by axis.", "Where Mn has a partly filled d or f shell, its levels are less sure, since r²SCAN misplaces such a shell. This method has missed carriers that trap themselves on low-spin Co in its oxides, so it may miss one on Pt here, and a level near a band edge may in truth be deeper.", "Only the nearest neighbours are listed, so longer bonds may be left out."], "caution": "Some of these results are doubtful; see the notes after them.", "structure": {"cell": {"a": 3.552, "c": 5.128}, "sites": [["Pt", "1a", 0, 0, 0], ["S", "2d", "1/3", "2/3", 0.2391]], "relaxed_in": "r²SCAN+rVV10", "starting_structure": "a calculated one from the Open Quantum Materials Database"}, "values": {"host_band_gap_eV": 1.22, "stable_charges": [0, -1], "transition_levels": [{"charges": "0/-1", "above_valence_band_eV": 0.9, "below_conduction_band_eV": 0.33}], "formation_energy_with_fermi_level_at_valence_band_top_eV": {"0": 0.39, "-1": 1.29}, "formation_energy_with_fermi_level_in_mid_gap_eV": 0.39, "growth_for_these_energies": {"favours_the_defect": "most", "chemical_potentials_from_elements_at_0_K_eV": {"Mn": -2.01, "Pt": -0.94}, "in_equilibrium_with": ["solid MnS₂ (structure by analogy)"]}, "unpaired_electrons": {"0": 3, "-1": 4}, "capture_of_a_carrier": {"charge_before": -1, "captures": "hole", "zero_phonon_line_eV": 0.9, "relaxation_energy_eV": 0.12, "mean_phonon_energy_meV": 32, "huang_rhys_factor": null, "classical_barrier_to_nonradiative_capture_eV": null, "emission_peak_if_radiative_eV": 0.78, "emission_width_at_300_K_eV": 0.2}}, "ground_state": {"method": "r²SCAN+rVV10", "program": "our DFT code", "energy_above_hull_meV_per_atom": 0, "magnetic_order": "none"}, "notes_on_the_results": {"notes": ["Aligned by the mean electrostatic potential, HSE06's valence-band top lies 0.21 eV below r²SCAN+rVV10's, and its conduction-band bottom 0.23 eV above r²SCAN+rVV10's, whose gap is 0.78 eV with the supercell's settings. These values leave out spin–orbit coupling, which widens the ground state's gap by 0.05 eV. Unless it is said below, a deep level stays put while those edges move, so its depth changes by that edge's shift.", "At a charge of 0, with three unpaired electrons and 84% of the atoms' spin on one Mn, it has 6 S at 2.36 Å, where Pt had 6 S at 2.39 Å. At a charge of −1, with four unpaired electrons and 88% of the atoms' spin on one Mn, it has 6 S at 2.36 to 2.46 Å, where Pt had 6 S at 2.39 Å.", "At a charge of −1 the defect can capture a hole from the valence-band top, which frees 0.90 eV. The atoms then move, by 1.9 amu^½ Å in mass-weighted distance, and give 0.12 eV to phonons, so the emission peaks at 0.78 eV. By the forces that set off that motion, the phonons' mean energy is 32 meV. That makes the band 0.15 eV wide at half its height in the cold, and 0.20 eV at 300 K. The classical barrier to capture and the Huang–Rhys factor are too sensitive to the small forces that were left on the initial structure to be given. Any error in HSE06's gap passes into these energies. Stiff modes rule the phonons' mean energy, so a Huang–Rhys factor made from it would be a lower bound. This isn't the light of a transition within Mn's own d or f shells, which wasn't calculated. In our tests in GaN, this method's emission peaks were 0.15 to 0.9 eV too low.", "These numbers aren't settled, and are only for information. With the Fermi level at the valence-band top, the formation energy came out at 2.87 eV at a charge of +1.", "With the Fermi level at the valence-band top, the formation energy is 3.74 eV at a charge of +3 and 5.31 eV at −3. By these runs those charges are never stable, and in a larger cell the defect may not keep them.", "Elemental Mn is taken as antiferromagnetic, body-centred cubic δ-Mn. That came out below α-Mn, the real form at room temperature, in the collinear magnetic orders that we calculated.", "The remaining notes are on the crystal's structure and ground state.", "The crystal's relaxation began in space group C2/m with 3 atoms in the primitive cell, and ended within 0.03 Å of the higher symmetry of space group P-3m1.", "At its size, the gap in r²SCAN+rVV10 is typically 20 to 40% too narrow, by our tests, and can be under half the real one."]}, "run_times": {"this_property": ["Our DFT code, r²SCAN single point, 2 runs (3 atoms): 4 s (240 k-points) and 8 s (864 k-points) on 4 vCPUs.", "Our DFT code, r²SCAN single point with band energies, 3 runs (3 atoms, 450 k-points): from 4 s (bands at 47 k-points) to 7 s (bands at 232 k-points) on 4 vCPUs, summing to 15 s.", "Our DFT code, HSE06 single point with band energies (3 atoms, 288 k-points, bands at 3 k-points): 12 s on 16 vCPUs (AMD EPYC).", "Our DFT code, HSE06 single point (3 atoms, 288 k-points): 9 s on 16 vCPUs (Intel Xeon).", "Our DFT code, r²SCAN single point with band energies (3 atoms, 384 k-points, bands at 4 k-points): 4 s on 4 vCPUs (Intel Xeon).", "Our DFT code, r²SCAN DFPT Γ-point phonons, permittivity and Born charges with their ground state (3 atoms, 450 k-points, 1,323-point k-mesh for the density and further k-points of its own for the field's response): 48 s on 4 vCPUs (Intel Xeon).", "pydefect, finite-size charge corrections, 43 runs: 1 to 3 s each on 4 vCPUs, summing to 91 s.", "Its runs, timed or not, include those on the perfect crystal, and any on an element, but not those behind its hull of competing phases."]}}